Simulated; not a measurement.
{"formula": "CoPt3", "space_group": "Cmmm", "property": "plasma frequency and Fermi velocity", "method": {"name": "r²SCAN", "program": "The DFT code and BoltzTraP2 26.3.1", "known_error": "In our tests on 28 metals, its plasma frequencies missed the measured ones by 13% in the median and were mostly too high, most of all in the magnets Fe and FeSn, at 1.7 and 2.6 times the measured."}, "notes": ["BoltzTraP2 interpolated the bands from 3630 irreducible k-points. The sums over the Fermi surface are at 300 K, without spin–orbit coupling. The plasma frequency is Drude's, unscreened. All electrons are taken to have one mean free path λ, which isn't calculated. Correlations that make electrons heavier are left out.", "These are the figures of the magnetic order that is given, and can change much with that order.", "The remaining notes are on the crystal's structure and ground state.", "r²SCAN puts the magnetic metals Cr, Fe and Co too low in energy beside many of their compounds, so one that has been made can seem unstable, most of all where that element is among its competing phases.", "r²SCAN can give a metal moments that are too large, or that the real one lacks, and can choose the wrong order."], "structure": {"cell": {"a": 5.487, "b": 7.686, "c": 2.76}, "sites": [["Co", "2a", 0, 0, 0], ["Pt", "2b", 0.5, 0, 0], ["Pt", "4f", 0.25, 0.25, 0.5]], "relaxed_in": "r²SCAN", "starting_structure": "a calculated one from the Alexandria database"}, "values": {"plasma_frequency_eV": 6.54, "rms_fermi_velocity_1e5_m_per_s": 6.03, "resistivity_times_mean_free_path_1e-16_ohm_m2": 7.83, "lowest_plasma_frequency_eV": 5.79, "highest_plasma_frequency_eV": 7.4, "resistivity_times_mean_free_path_along_best_axis_1e-16_ohm_m2": 6.14, "resistivity_times_mean_free_path_along_worst_axis_1e-16_ohm_m2": 9.6, "spin_polarisation_of_current_percent": 17}, "ground_state": {"method": "r²SCAN", "program": "dft", "energy_above_hull_meV_per_atom": 25, "magnetic_order": "ferromagnetic"}, "notes_on_the_results": {"notes": ["The plasma frequency is 7.40 eV along c, 6.32 along b and 5.79 along a, with a root mean square of 6.54.", "The resistivity times λ is 6.14 × 10⁻¹⁶ Ω m² along c, 8.61 along b and 9.60 along a, with a harmonic mean of 7.83.", "The mean plasma frequency is 5.00 eV for the majority spin and 4.21 eV for the minority spin, which add in squares. In these sums the two spins have 0.33 and 0.32 states per eV and atom, with root-mean-square velocities of 6.45 and 5.55 × 10⁵ m/s. With one relaxation time, the current's spin polarisation is 17%, in favour of the majority spin.", "The remaining notes are on the crystal's structure and ground state.", "The crystal lies 25 meV per atom above another structure of this formula, a measured one (COD 1524398) in space group Pm-3m."]}, "run_times": {"this_property": ["r²SCAN single point with band energies, 12 runs (4 atoms, 3,456 k-points, spin-polarised): from 21 s (bands at 672 k-points) to 25 s (bands at 726 k-points) on 16 vCPUs (AMD EPYC), summing to 4.5 min.", "BoltzTraP2, band interpolation and Boltzmann transport, 3 runs (4 atoms, 18 bands): from 22 s (553 irreducible k-points) to 33 s (1,343 irreducible k-points) on 4 vCPUs (AMD EPYC), summing to 78 s.", "BoltzTraP2, band interpolation and Boltzmann transport (4 atoms, 18 bands, 3,630 irreducible k-points): 67 s on 32 vCPUs (AMD EPYC).", "Together these used 1.9 vCPU-hours."]}}